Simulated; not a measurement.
{"formula": "In2USnCl8", "space_group": "P-1", "property": "electric field gradients and quadrupole couplings", "method": {"name": "r²SCAN+rVV10", "program": "dft", "known_error": "In our tests on 74 crystals, none a known magnet or with a U, 83 quadrupole couplings lay typically 10% from the measured ones, but small ones can be far off, and in four salts with nearly degenerate d orbitals Fe's Mössbauer splittings were mostly 1.6 to 3 times too large."}, "notes": ["The gradients are for atoms at rest. Vzz is the tensor's principal value of largest size. A coupling is the size of eQVzz/h, for the isotope's tabulated quadrupole moment Q (Stone, IAEA, INDC(NDS)-0833, 2021). A site's number counts its element's sites in the structure's order.", "Spin–orbit coupling is left out, which can move the gradients at and beside In, U and Sn. In our tests it moved some heavy elements' by next to nothing, and Bi's in Bi₂Se₃ by over half.", "The gradients are those of the magnetic state, whose order, uneven filling of the orbitals or slight distortion can give a site a gradient or an asymmetry that the structure's symmetry forbids. Where it makes a site's atoms differ, the largest is given. An NQR line leaves out the hyperfine field of that order, which would split it.", "The remaining notes are on the crystal's structure and ground state.", "A partly filled 5f shell has several states in r²SCAN, and a calculation can end in one that is up to 0.1 eV per atom above the lowest, with another gap and another ranking of the magnetic orders. In our tests against measurement, r²SCAN bound uranium's fluorides and chlorides too strongly, by 0.06 to 0.24 eV per atom, and most at its highest valences.", "The ground state's moments on uranium are the spins alone, without the orbital moments that spin–orbit coupling brings. The real moments on uranium, and their order, may be quite different, or they may vanish.", "r²SCAN puts the filled 5f levels of uranium too high and the empty ones too low, so the real gap may be much wider than r²SCAN's, as it was by 1.5 to 2 eV in our tests of three dioxides.", "With spin–orbit coupling a gap in r²SCAN+rVV10 is usually too narrow, so it needn't be nearer the real one than the gap without.", "r²SCAN+rVV10 can choose the wrong magnetic order, or give one to a crystal that really has none."], "caution": "Some of these results are doubtful; see the notes after them.", "structure": {"cell": {"a": 6.125, "b": 8.387, "c": 7.813, "alpha": 105.15, "beta": 89.14, "gamma": 109.95}, "sites": [["In", "2i", 0.3616, 0.7044, 0.4941], ["U", "1a", 0, 0, 0], ["Sn", "1c", 0, 0.5, 0], ["Cl", "2i", 0.1293, 0.4328, 0.6552], ["Cl", "2i", 0.1446, 0.9687, 0.686], ["Cl", "2i", 0.2883, 0.8607, 0.1007], ["Cl", "2i", 0.2884, 0.3361, 0.1175]], "relaxed_in": "r²SCAN+rVV10", "starting_structure": "a calculated one from the Alexandria database"}, "values": {"sites": {"In": {"Vzz_1e21_V_per_m2": -6.78, "asymmetry": 0.6, "isotope": "115In", "quadrupole_coupling_size_MHz": 127, "highest_NQR_line_MHz": 20.5}, "U": {"Vzz_1e21_V_per_m2": null}, "Sn": {"Vzz_1e21_V_per_m2": -7.48, "asymmetry": 0.59}, "Cl1": {"Vzz_1e21_V_per_m2": 5.36, "asymmetry": 0.63, "Vzz_axis": "at 24° to its shortest bond (to Sn)", "isotope": "35Cl", "quadrupole_coupling_size_MHz": 10.6, "highest_NQR_line_MHz": 5.64}, "Cl2": {"Vzz_1e21_V_per_m2": 4.44, "asymmetry": 0.78, "Vzz_axis": "at 20° to its shortest bond (to U)", "isotope": "35Cl", "quadrupole_coupling_size_MHz": 8.78, "highest_NQR_line_MHz": 4.81}, "Cl3": {"Vzz_1e21_V_per_m2": -5.47, "asymmetry": 0.72, "Vzz_axis": "at 82° to its shortest bond (to U)", "isotope": "35Cl", "quadrupole_coupling_size_MHz": 10.8, "highest_NQR_line_MHz": 5.85}, "Cl4": {"Vzz_1e21_V_per_m2": -5.59, "asymmetry": 0.63, "Vzz_axis": "at 86° to its shortest bond (to U)", "isotope": "35Cl", "quadrupole_coupling_size_MHz": 11.1, "highest_NQR_line_MHz": 5.88}}}, "ground_state": {"method": "r²SCAN+rVV10", "program": "dft", "energy_above_hull_meV_per_atom": 85, "magnetic_order": "ferromagnetic", "kind_of_order_is_decided_in_this_method": false}, "notes_on_the_results": {"notes": ["In 10²¹ V/m², Vzz comes out as +9.76 (asymmetry 0.89) at U. That isn't given as a value, since the f shell may be partly filled, and this calculation can't be relied on for which of its orbitals are filled.", "By Löwdin's projections, Cl1's p orbital along the axis of Vzz holds 1.73 electrons, and the two across it 1.85 each on average; Cl3's p orbital along the axis of Vzz holds 1.86 electrons, and the two across it 1.74 each on average; Cl4's p orbital along the axis of Vzz holds 1.87 electrons, and the two across it 1.75 each on average. These counts move charge from anions to cations, so they compare only between sites with like neighbours, and to about 0.03 electron. In our tests an imbalance of under 0.2 electron followed the gradient poorly.", "Where the asymmetry is near 1, Vzz's sign and axis say little.", "The remaining notes are on the crystal's structure and ground state.", "The crystal's relaxation moved far from the starting structure.", "The magnetic order is undecided, since the lowest states are too close to rank with confidence."]}, "run_times": {"this_property": ["r²SCAN+rVV10 single point with electric field gradients (12 atoms, 144 k-points, spin-polarised): 11 min on 16 vCPUs (Intel Xeon).", "r²SCAN+rVV10 single point (12 atoms, 144 k-points, spin-polarised): 10 min on 16 vCPUs (Intel Xeon).", "Together these used 5.7 vCPU-hours."]}}